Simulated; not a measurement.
{"formula": "YRu3Si2", "space_group": "P6/mmm", "property": "Mössbauer parameters", "of": {"nucleus": "99Ru"}, "method": {"name": "r²SCAN", "program": "dft", "known_error": "In our tests its isomer shifts missed 11 measured ones by 0.06 mm/s on average, of a range of 1.9."}, "notes": ["The parameters are for atoms at rest. Velocities are for the γ ray of 89.4 keV. The coupling is eQVzz, for the excited level's tabulated quadrupole moment Q of +231 mb (Stone, IAEA, INDC(NDS)-0833, 2021).", "The hyperfine field rests on the calculated magnetic order, leaves out its orbital and dipolar parts, which can be as large, and isn't given as a value. In our tests on two oxides, with parallel spins, it was 0.9 and 2.9 times the measured one.", "The isomer shift is against Ru metal, from the density at the nucleus by a straight line that is fitted to the measured shifts of 11 sites. Four of those are complex ions, which we calculated in salts of our own choice. We haven't compared this nucleus's calculated couplings with measured ones.", "The gradients are those of the magnetic state, whose order, uneven filling of the orbitals or slight distortion can give a site a gradient or an asymmetry that the structure's symmetry forbids."], "caution": "The crystal's structure or ground state is in some doubt; see the notes after the results.", "values": {"sites": {"Ru": {"isomer_shift_mm_per_s": -0.24, "quadrupole_coupling_mm_per_s": 0.25, "Vzz_1e21_V_per_m2": 3.18, "asymmetry": 0.38, "Vzz_axis": "along c", "contact_hyperfine_field_T": null}}}, "structure": {"cell": {"a": 5.52, "c": 3.63}, "sites": [["Y", "1a", 0, 0, 0], ["Ru", "3g", 0.5, 0, 0.5], ["Si", "2c", "1/3", "2/3", 0]], "relaxed_in": "r²SCAN", "starting_structure": "a calculated one from the Materials Project"}, "ground_state": {"method": "r²SCAN", "program": "dft", "energy_above_hull_meV_per_atom": 113, "magnetic_order": "ferromagnetic", "kind_of_order_is_decided_in_this_method": false}, "notes_on_the_results": {"notes": ["At Ru the calculation gives a contact hyperfine field of −7.7 T, counted as positive along the crystal's net spin moment.", "By Löwdin's projections, Ru's d orbitals hold 7.50 electrons, and dxy + dx²−y² − (dxz + dyz)/2 − dz² is −0.21, with z along the axis of Vzz. These counts move charge from anions to cations, so they compare only between sites with like neighbours, and to about 0.03 electron. A positive imbalance makes Vzz more positive, but uneven p orbitals, which aren't counted, often outweigh it.", "The remaining notes are on the crystal's structure and ground state.", "The magnetic order is undecided, since the lowest states are too close to rank with confidence. DFT often gives a metal weak moments that the real one lacks, so this one's may not be real.", "The ground state leaves out spin–orbit coupling, which is strong on Ru, and can change or remove the moments, and with them the order and any gap."]}, "run_times": {"this_property": ["r²SCAN single point with electric field gradients, 2 runs (6 atoms, spin-polarised): 15 s (2,592 k-points) and 24 s (5,175 k-points) on 16 vCPUs (AMD EPYC).", "r²SCAN single point (6 atoms, 1,134 k-points, spin-polarised): 37 s on 4 vCPUs (AMD EPYC).", "Together these used 13 vCPU-minutes."]}}